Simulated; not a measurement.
{"formula": "Ba2Au7Zn", "space_group": "P-4m2", "property": "relaxed structure and formation energy", "method": {"name": "r²SCAN", "program": "dft", "known_error": "On alloys and other crystals with few anions or none in our tests, it missed measured formation enthalpies by 0.05 eV per atom and volumes by 1.5% on average. Its competing phases and elements may have used any of our builds. Put on one zero, their energies agreed within 0.13 meV per atom in nine of ten, but about one magnetic run in fifty ended in another state."}, "notes": ["The values with spin–orbit coupling rest on a further run, with no atom moved. All the others leave it out.", "The hull is built from a list of measured and predicted phases of these elements, in the same method. Most of those were relaxed by a learned potential and then loosely by DFT, which in a few left the potential's cell as it was.", "In our tests the cohesive energies of 22 transition metals missed by 0.4 eV per atom on average, and a compound carries its elements' errors in proportion.", "The states at the Fermi level are averaged over about 0.1 eV.", "A label such as Au1 counts that element's sites, in the structure's order.", "The formation energy is relative to bcc Ba, fcc Au and hcp Zn.", "Our list of phases has no other structure of this formula, so none was compared."], "values": {"formation_energy_eV_per_atom": -0.515, "energy_above_hull_meV_per_atom": 71, "cohesive_energy_eV_per_atom": 3.47, "band_gap_eV": 0.0, "states_at_fermi_level_per_eV_per_atom": 0.32, "unenhanced_sommerfeld_coefficient_mJ_per_K2_per_mol_of_atoms": 0.75, "density_g_per_cm3": 11.79, "volume_Å3_per_atom": 24.22, "magnetic_order": "none", "formation_energy_with_spin_orbit_eV_per_atom": -0.51, "band_gap_with_spin_orbit_eV": 0.0, "states_at_fermi_level_with_spin_orbit_per_eV_per_atom": 0.32, "dimensions_of_bonding": 3, "is_polar": false, "nearest_neighbours_Å": {"Au–Au": 2.67, "Au–Zn": 2.7, "Ba–Au": 3.5}, "neighbours": {"Ba": "14 Au at 3.50 to 3.68 Å and 2 Zn at 3.68 Å", "Au1 and Au2": "8 Au (4 at 2.79 and 4 at 3.30 Å) and 4 Ba at 3.58 Å [distorted cuboctahedron]", "Au3": "4 Au at 2.70 Å, 4 Zn at 3.30 Å and 4 Ba at 3.68 Å", "Au4": "3 Au (1 at 2.67 and 2 at 2.70 Å), 2 Zn at 2.70 Å and 4 Ba at 3.62 Å", "Au5": "5 Au (1 at 2.67 and 4 at 2.79 Å) and 4 Ba at 3.50 Å", "Zn": "8 Au (4 at 2.70 and 4 at 3.30 Å) and 4 Ba at 3.68 Å"}, "lowest_mixture_of_other_formulas": [{"formula": "BaAu5Zn2", "space_group": "Pnma", "share_of_atoms": 0.4, "formation_energy_eV_per_atom": -0.489, "structure_is_by_analogy": true}, {"formula": "BaAu2", "space_group": "P6/mmm", "share_of_atoms": 0.3, "formation_energy_eV_per_atom": -0.816, "structure_is_from": "the Materials Project"}, {"formula": "BaAu5", "space_group": "P6/mmm", "share_of_atoms": 0.3, "formation_energy_eV_per_atom": -0.486, "structure_is_from": "the Materials Project"}], "energy_above_that_mixture_meV_per_atom": 71}, "structure": {"cell": {"a": 4.664, "c": 11.134}, "sites": [["Ba", "2g", 0, 0.5, 0.244], ["Au", "1a", 0, 0, 0], ["Au", "1b", 0.5, 0.5, 0], ["Au", "1c", 0.5, 0.5, 0.5], ["Au", "2g", 0, 0.5, 0.6219], ["Au", "2g", 0, 0.5, 0.8621], ["Zn", "1d", 0, 0, 0.5]], "relaxed_in": "r²SCAN", "before_relaxation": {"source": "a calculated one from the Alexandria database", "space_group": "P-4m2", "cell": {"a": 4.76, "c": 11.117}, "sites": [["Ba", "2g", 0, 0.5, 0.2415], ["Au", "1a", 0, 0, 0], ["Au", "1b", 0.5, 0.5, 0], ["Au", "1c", 0.5, 0.5, 0.5], ["Au", "2g", 0, 0.5, 0.6209], ["Au", "2g", 0, 0.5, 0.8641], ["Zn", "1d", 0, 0, 0.5]]}}, "notes_on_the_results": {"notes": ["DFT reaches this structure both by itself and after a learned potential has taken the relaxation's first steps. No distortion of lower symmetry was looked for, except any that an order of spins or orbitals brings, so the crystal may be unstable against one.", "No lower state came from starting with parallel spins."]}, "run_times": {"relaxation_and_ground_state": ["The learned potential PET-MAD, first guess at the structure, which DFT may not use (10 atoms): 17 s on 4 vCPUs (AMD EPYC).", "r²SCAN single point, 6 runs (10 atoms): from 15 s (128 k-points, light settings) to 41 s (384 k-points) on 4 vCPUs (Intel Xeon), summing to 2.6 min.", "r²SCAN relaxation (10 atoms, 192 k-points, 6 steps): 18 s on 16 vCPUs (AMD EPYC).", "r²SCAN relaxation (10 atoms, 64 k-points, 5 steps): 26 s on 4 vCPUs (Intel Xeon).", "r²SCAN single point with band energies (10 atoms, 196 k-points, bands at 101 k-points): 16 s on 16 vCPUs (AMD EPYC).", "r²SCAN single point with density of states (10 atoms, 147 k-points, 1,176-point k-mesh for the density of states): 20 s on 16 vCPUs (AMD EPYC).", "r²SCAN+SOC single point with density of states (10 atoms, 147 k-points, 1,176-point k-mesh for the density of states): 64 s on 16 vCPUs (AMD EPYC).", "Together these used 45 vCPU-minutes."]}}